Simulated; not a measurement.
{"formula": "Pd5Cu2Au5", "space_group": "C2/m", "property": "orbital make-up of the electronic states", "method": {"name": "r²SCAN, with Löwdin's projections of the states", "program": "our DFT code", "known_error": "In our tests on 61 crystals, our DFT code and VASP agreed within 0.05 eV on a centre and 1 point on a share nine times in ten, but another choice of orbitals often changes a share by 10 to 60% of itself, and typically moves a centre by 0.1 eV, or by 0.3 for an early metal's d and 0.7 for a metal's p."}, "notes": ["Our DFT code projects the states on free atoms' orbitals, made orthogonal by Löwdin's method, and our own script averages over energy, so counts and shares are approximate.", "A shell's centre is the mean energy of the middle 80% of its filled states, over all its element's atoms, and its marks are the means around their 10% and 90% points. Its count includes its share of the bonds, so a formally empty shell has one too.", "Energies are from the Fermi level, and states are counted down to −12 eV. A shell may have gaps between its marks, so its centre is a mean and needn't be a level. Weight in a distant band can pull a mark far out, and the centre too.", "Densities of states are of both spins, and are converged to about 5%, except beside narrow peaks and in dips. Those at the Fermi level are averaged over about 0.1 eV, so beside a steep edge they take in its tail.", "The rest of the states lies in shells that aren't named, such as most elements' outer s, or in no orbital, as between the atoms. Most metals' empty p shells aren't projected on, so their neighbours' counts and shares take in part of that weight.", "These states are calculated without spin–orbit coupling, which would split Au 5d."], "structure": {"cell": {"a": 12.029, "b": 3.956, "c": 8.776, "beta": 117.46}, "sites": [["Pd", "2a", 0, 0, 0], ["Pd", "4i", 0.0912, 0, 0.7647], ["Pd", "4i", 0.1673, 0, 0.5002], ["Cu", "4i", 0.3344, 0, 0.0012], ["Au", "2d", 0, 0.5, 0.5], ["Au", "4i", 0.2484, 0, 0.2348], ["Au", "4i", 0.4201, 0, 0.7565]], "relaxed_in": "r²SCAN", "starting_structure": "a calculated one from the Alexandria database"}, "values": {"filled_shells": {"Pd 4d": {"electrons_per_atom": 9.4, "centre_eV": -2.18, "lower_mark_eV": -4.9, "upper_mark_eV": -0.6}, "Cu 3d": {"electrons_per_atom": 9.8, "centre_eV": -2.08, "lower_mark_eV": -3.7, "upper_mark_eV": -1.0}, "Au 5d": {"electrons_per_atom": 9.7, "centre_eV": -4.18, "lower_mark_eV": -5.8, "upper_mark_eV": -1.5}}, "states_at_the_fermi_level_per_eV_per_atom": 0.41, "mean_states_per_eV_per_atom_in_ranges_from_the_fermi_level": {"−1.5 to 0 eV": 1.57, "−0.3 to 0 eV": 0.55, "0 to 0.3 eV": 0.32, "0 to 1.5 eV": 0.28}, "shares_at_the_fermi_level_percent": {"Pd 4d": 51, "Au 5d": 13, "Cu 3d": 5, "the rest": 31}, "states_at_the_fermi_level_per_eV_per_atom_of_its_element": {"Pd 4d": 0.5, "Cu 3d": 0.13, "Au 5d": 0.13}}, "ground_state": {"method": "r²SCAN", "program": "our DFT code", "energy_above_hull_meV_per_atom": 17, "magnetic_order": "none"}, "notes_on_the_results": {"notes": ["Within 1.5 eV of the Fermi level the density of states, per eV and atom and averaged over about 0.1 eV, is highest (2.34) at −0.75 eV. Within 1.5 eV of the Fermi level it is lowest (0.25) at +0.80 eV."]}, "run_times": {"this_property": ["Our DFT code, r²SCAN single point with density of states (12 atoms, 10×10×10 k-mesh, 18×18×18 k-mesh for the density of states): 4.8 min on 16 vCPUs (AMD EPYC)."]}}